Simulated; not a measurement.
{"formula": "Fr2MnV2O6Br2", "space_group": "Cmm2", "property": "refractive index and optical absorption", "method": {"name": "r²SCAN+U by independent particles, moved to HSE06's gap, without excitons, local fields, phonons or spin–orbit coupling", "program": "dft", "known_error": "We have no test on magnets, and in our tests on 54 other crystals with direct gaps over 1.2 eV, it missed the refractive index measured below the gap by 3% on average."}, "notes": ["In a magnet one shift for all transitions is crude, and those within an ion's own shell, which colour many such crystals, are missing.", "The onsets share the error of HSE06's gap. In our tests on 44 magnetic insulators of 3d metals, HSE06 missed the measured gap, mostly an edge of absorption, by 0.7 eV on average, and was usually too wide.", "The remaining notes are on the crystal's structure and ground state.", "Nearly all the compounds of Fr from which the hull is built are copies of like elements' compounds, so a missing competing phase is likelier than usual.", "In our tests on oxides of divalent Mn or Ni, the gap in r²SCAN with a U was mostly too narrow, by up to 1.8 eV.", "r²SCAN+U can choose the wrong magnetic order, or give one to a crystal that really has none."], "caution": "Some of these results are doubtful; see the notes after them.", "structure": {"cell": {"a": 5.682, "b": 17.74, "c": 5.965}, "sites": [["Fr", "4e", 0, 0.3655, 0], ["Mn", "2a", 0, 0, 0.4853], ["V", "4e", 0, 0.1993, 0.4911], ["O", "4c", 0.25, 0.25, 0.3857], ["O", "4e", 0, 0.1106, 0.3956], ["O", "4e", 0, 0.2004, 0.7621], ["Br", "2a", 0, 0, 0.9194], ["Br", "2b", 0, 0.5, 0.477]], "relaxed_in": "r²SCAN+U (U = 1.7 eV on Mn and 1 eV on V)", "starting_structure": "a guess, made by putting other elements into another crystal's structure, with its cell estimated from like compounds, by learned potentials and a fit to DFT's volumes"}, "values": {"refractive_index_at_long_wavelengths": 1.87, "electronic_permittivity": 3.48, "refractive_index_at_589_nm": 1.92, "refractive_index_at_589_nm_by_polarisation": {"along a": 1.87, "along b": 1.96, "along c": 1.93}, "birefringence_at_long_wavelengths": 0.075, "birefringence_at_589_nm": 0.091, "abbe_number": 20, "onset_of_direct_absorption_at_1_per_μm_eV": 3.23, "onset_above_band_gap_eV": 0.03, "onset_of_direct_absorption_at_10_per_μm_eV": 4.56, "direct_absorption_at_589_nm_per_μm": 0, "efficiency_of_an_ideal_solar_cell_0.5_μm_thick_by_direct_absorption_percent": 2.2}, "ground_state": {"method": "r²SCAN+U", "program": "dft", "energy_above_hull_meV_per_atom": 13, "magnetic_order": "antiferromagnetic"}, "notes_on_the_results": {"notes": ["Every transition is moved up by 0.92 eV, which makes the least direct gap 3.23 eV, as in HSE06. The band gap in HSE06 is 3.20 eV, and without phonons nothing is absorbed between the two.", "The transition across r²SCAN+U's least direct gap is weak: its Kane energy 2|p|²/m is 0.01 eV, as a mean over polarisations (0.00 along a, 0.00 along b and 0.03 along c). The first transition at that point whose mean Kane energy is 1 eV or more lies 2.37 eV higher.", "The polarisations' onsets lie close together: their spread, from where one reaches 1 per μm to where all do, is 0.02 eV.", "Up to 10 eV, the mean ε₂, smoothed by 0.1 eV, has peaks of 1.8 at 4.9 eV, 3.2 at 6.2 eV and 4.1 at 9.1 eV.", "Sunlight (AM1.5G) offers 1.1 mA/cm² above the band gap of 3.20 eV, of which a film 500 nm thick on a mirror, with no reflection at its front, absorbs 0.8. With only the radiative loss of a perfect absorber with that gap, a film's efficiency would be 2.2%.", "The order of its spins splits polarisations that the given structure makes alike, so the spread of the onsets is unsure, and the birefringence may owe something to that order."]}, "run_times": {"this_property": ["HSE06 single point with band energies (26 atoms, 9 k-points, bands at 3 k-points, spin-polarised): 39 s on 32 vCPUs (Intel Xeon).", "r²SCAN+U single point with independent-particle optics, 2 runs (26 atoms, 96 k-points, spin-polarised): 80 s (1 k-point for the optics, 74 empty bands) and 2.0 h (141 empty bands, k·p interpolation between the k-points) on 16 vCPUs.", "Together these used 32 vCPU-hours."]}}